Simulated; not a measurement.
{"formula": "Cs2ZrCl8", "space_group": "C2/m", "property": "spin–orbit splittings at the band edges", "method": {"name": "r²SCAN with spin–orbit coupling", "program": "dft", "known_error": "In our tests on 11 semiconductors with no atom heavier than tellurium, r²SCAN's split-off energies were typically 5% under the measured ones (in Carrier and Wei, arXiv:cond-mat/0403409), while its gaps are usually too narrow, and its spin splittings have had only one test against measurement (Sakano et al., arXiv:1205.3005)."}, "notes": ["The bands, and so the gap, were made self-consistent with spin–orbit coupling, with no atom moved.", "The crystal has an inversion, which with time reversal keeps every level twofold, so no band's spins are split.", "Coordinates of k are in the reciprocal axes of the conventional cell.", "The remaining notes are on the crystal's structure and ground state.", "The gap of a halide in r²SCAN+rVV10 is typically 25 to 35% too narrow, by our tests."], "caution": "The crystal's structure or ground state is in some doubt; see the notes after the results.", "structure": {"cell": {"a": 16.668, "b": 7.099, "c": 8.647, "beta": 135.23}, "sites": [["Cs", "4i", 0.2649, 0, 0.7903], ["Zr", "2a", 0, 0, 0], ["Cl", "4i", 0.1661, 0, 0.0439], ["Cl", "4i", 0.4136, 0, 0.3763], ["Cl", "8j", 0.0878, 0.2445, 0.2815]], "relaxed_in": "r²SCAN+rVV10", "starting_structure": "a guess, made by putting other elements into a known structure and scaling its cell"}, "values": {"r²SCAN_gap_without_the_coupling_eV": 3.06, "r²SCAN_gap_with_the_coupling_eV": 3.06, "valence_top_at": "zone-boundary point k = (1, 0, 0)", "conduction_bottom_at": "near k = (0.56, 0.02, −0.08)", "valence_spin_splitting_meV": 0, "valence_spin_splitting_coefficient_α_eV_Å": 0, "conduction_spin_splitting_meV": 0, "conduction_spin_splitting_coefficient_α_eV_Å": 0}, "ground_state": {"method": "r²SCAN+rVV10", "program": "dft", "energy_above_hull_meV_per_atom": 50, "magnetic_order": "none"}, "notes_on_the_results": {"notes": ["Without the coupling, neither edge is a threefold level that lies clear of the other bands, so no split-off energy is given.", "The remaining notes are on the crystal's structure and ground state.", "The crystal's relaxation moved far from the starting structure."]}, "run_times": {"this_property": ["r²SCAN single point, 2 runs (11 atoms): 6 s (30 k-points) and 15 s (120 k-points) on 4 vCPUs (Intel Xeon).", "r²SCAN single point with band energies, 2 runs (11 atoms, 30 k-points): 7 s (bands at 61 k-points) and 10 s (bands at 52 k-points) on 16 vCPUs (Intel Xeon).", "r²SCAN single point with band energies, 2 runs (11 atoms, 30 k-points, bands at 15 k-points): 15 to 16 s each on 4 vCPUs (Intel Xeon).", "r²SCAN+SOC single point with band energies (11 atoms, 30 k-points, with a search for the band edges over many further k-points): 14 s on 16 vCPUs (Intel Xeon).", "Together these used 12 vCPU-minutes."]}}